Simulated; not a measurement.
{"formula": "C15H14N2", "space_group": "Fdd2", "property": "relaxed structure and formation energy", "method": {"name": "r²SCAN+rVV10", "program": "dft", "known_error": "On molecular and organic crystals with hydrogen in our tests, none with a Hubbard U, it put 14 formation energies 0.1 eV per atom below their measured enthalpies, and made volumes 5% too small, on average. Its competing phases and elements may have used any of our builds. Put on one zero, their energies agreed within 0.13 meV per atom in nine of ten, but about one magnetic run in fifty ended in another state."}, "notes": ["The hull is built from a list of measured and predicted phases of these elements, in the same method. Most of those were relaxed by a learned potential and then loosely by DFT, which in a few left the potential's cell as it was.", "The formation energy leaves out zero-point energy, which matters with so much hydrogen.", "The cohesive energy is relative to free atoms, and not to free molecules.", "An organic compound can lie far above the hull and still keep, since its bonds change only over high barriers.", "The groups are judged by their atoms' distances, and leave out bonds to metals.", "A label such as C1 counts that element's sites, in the structure's order.", "The formation energy is relative to graphite, H₂ molecules and N₂ molecules.", "Our list of phases has no other structure of this formula, so none was compared.", "In a crystal of molecules, the gap in r²SCAN+rVV10 was typically 35 to 45% narrower than by G₀W₀ in our tests."], "structure": {"cell": {"a": 9.17, "b": 15.884, "c": 15.057}, "sites": [["C", "8a", 0, 0, 0], ["C", "8a", 0, 0, 0.0941], ["C", "8a", 0, 0, 0.2804], ["C", "8a", 0, 0, 0.3777], ["C", "8a", 0, 0, 0.5663], ["C", "16b", 0.016, 0.4241, 0.6408], ["C", "16b", 0.0176, 0.4247, 0.7326], ["C", "16b", 0.0995, 0.451, 0.9259], ["C", "16b", 0.1022, 0.4518, 0.0177], ["C", "16b", 0.1222, 0.4653, 0.2055], ["H", "16b", 0.0267, 0.3653, 0.6051], ["H", "16b", 0.0302, 0.3657, 0.7678], ["H", "16b", 0.0249, 0.2401, 0.9299], ["H", "16b", 0.0679, 0.1637, 0.8025], ["H", "16b", 0.0716, 0.163, 0.6403], ["H", "16b", 0.1121, 0.4832, 0.275], ["H", "16b", 0.1232, 0.1464, 0.9512], ["N", "8a", 0, 0, 0.6569], ["N", "8a", 0, 0, 0.9231]], "relaxed_in": "r²SCAN+rVV10", "before_relaxation": {"source": "a measured one from the Crystallography Open Database", "space_group": "Fdd2", "cell": {"a": 9.503, "b": 16.429, "c": 15.18}, "sites": [["C", "8a", 0, 0, 0], ["C", "8a", 0, 0, 0.0947], ["C", "8a", 0, 0, 0.2787], ["C", "8a", 0, 0, 0.3755], ["C", "8a", 0, 0, 0.5628], ["C", "16b", 0.0215, 0.428, 0.6404], ["C", "16b", 0.0221, 0.4283, 0.731], ["C", "16b", 0.0984, 0.4557, 0.9237], ["C", "16b", 0.1, 0.4565, 0.0147], ["C", "16b", 0.116, 0.4668, 0.202], ["H", "16b", 0.032, 0.376, 0.6057], ["H", "16b", 0.041, 0.376, 0.7617], ["H", "16b", 0.044, 0.24, 0.9327], ["H", "16b", 0.074, 0.176, 0.7977], ["H", "16b", 0.08, 0.178, 0.6407], ["H", "16b", 0.103, 0.48, 0.2667], ["H", "16b", 0.118, 0.16, 0.9397], ["N", "8a", 0, 0, 0.6532], ["N", "8a", 0, 0, 0.9247]]}}, "values": {"formation_energy_eV_per_atom": 0.001, "energy_above_hull_meV_per_atom": 178, "cohesive_energy_eV_per_atom": 5.09, "band_gap_eV": 2.24, "gap_is_direct": false, "least_direct_gap_eV": 2.29, "density_g_per_cm3": 1.35, "volume_Å3_per_atom": 8.84, "magnetic_order": "none", "covalent_groups_of_non_metals_per_formula_unit": {"C15H14N2": 1}, "dimensions_of_bonding": 0, "is_polar": true, "nearest_neighbours_Å": {"C–H": 1.08, "C–N": 1.16, "C–C": 1.38}, "neighbours": {"C1": "1 N at 1.16 Å and 1 C at 1.42 Å (N–C–C 180°)", "C2, C3 and C4": "3 C at 1.40 to 1.47 Å", "C5": "1 N at 1.36 Å and 2 C at 1.42 Å", "C6, C7, C8 and C9": "1 H at 1.08 to 1.09 Å and 2 C at 1.38 to 1.42 Å (C–C–C 120 to 122°)", "C10": "3 H (2 at 1.09 and 1 at 1.10 Å) and 1 N at 1.45 Å", "H1, H2, H3, H4, H5, H6 and H7": "1 C at 1.08 to 1.10 Å", "N1": "3 C (1 at 1.36 and 2 at 1.45 Å)", "N2": "1 C at 1.16 Å"}, "lowest_mixture_of_other_formulas": [{"formula": "C", "share_of_atoms": 0.419}, {"formula": "CH4", "space_group": "I-43m", "share_of_atoms": 0.323, "formation_energy_eV_per_atom": -0.258, "structure_is_from": "the Materials Project"}, {"formula": "NH3", "space_group": "P2_13", "share_of_atoms": 0.258, "formation_energy_eV_per_atom": -0.365, "structure_is_from": "the Materials Project"}], "energy_above_that_mixture_meV_per_atom": 178}, "measured": ["Measured at an unlisted temperature: a = 9.503 Å, b = 16.429 Å and c = 15.180 Å (Marsh, Acta Crystallographica B, 1997; COD 2101765). The relaxed volume is 7.5% smaller. In the measured cell, the relaxed fractional coordinates put every atom but H within 0.09 Å of its measured place, and every H within 0.28 Å. A measured place of H is often rough, above all where it was found with X-rays, which hardly see H and put it too near the atom that it is bonded to."], "notes_on_the_results": {"notes": ["DFT reaches this structure both by itself and after a learned potential has taken the relaxation's first steps. No distortion of lower symmetry was looked for, except any that an order of spins or orbitals brings, so the crystal may be unstable against one.", "Its volume ends 7% smaller than in the measured structure from which it began. The calculation leaves out thermal and zero-point expansion.", "The strongest bonds, judged by their lengths, form separate C₁₅H₁₄N₂ groups, and the shortest contact between those is H–H at 2.25 Å. Between atoms other than H it is C–N at 3.49 Å.", "No moments survive from a start with parallel spins.", "The band gap is indirect, from a point near k = (0, 0, 0.62) to a point near k = (0.56, 0, 0). The least direct gap lies at a point near k = (0, 0, 0.55). Here k is in the reciprocal axes of the conventional cell."]}, "run_times": {"relaxation_and_ground_state": ["The learned potential PET-MAD, first guess at the structure, which DFT may not use (62 atoms): 30 s on 4 vCPUs (AMD EPYC).", "r²SCAN+rVV10 single point, 2 runs (62 atoms, 16 k-points, spin-polarised): 15 to 19 s each on 16 vCPUs (AMD EPYC).", "r²SCAN+rVV10 relaxation, 4 runs (62 atoms): from 13 s (16 k-points, 4 steps) to 26 s (16 k-points, 11 steps) on 16 vCPUs (AMD EPYC), summing to 78 s.", "r²SCAN+rVV10 single point with band energies, 2 runs (62 atoms, 3×3×3 k-mesh): 20 s (bands at 34 k-points) and 23 s (bands at 23 k-points) on 16 vCPUs (AMD EPYC).", "Together these used 43 vCPU-minutes."]}}